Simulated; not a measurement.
{"formula": "Sc0.25Y0.75Al3", "space_group": "Pm-3m", "property": "random alloy", "of": {"alloy": "Sc1-xYxAl3", "x": 0.75}, "method": {"name": "r²SCAN on a special quasirandom cell of 64 atoms, at 0 K and without the entropy of mixing", "program": "The DFT code, and icet 4.0 for the arrangement", "known_error": "We have no test on such alloys, and in our tests on eight alloys of two metals, the mixing energy missed the measured or fitted one by 17 meV per atom on average, and by 48 in Cu–Au."}, "notes": ["Neither end member was found to have moments, and the cell was calculated without spin.", "The cell holds only 4 Sc atoms, so it is a rough stand-in for a random alloy.", "The distances are means over each shared site's 12 nearest atoms.", "The formation energy is relative to hcp Y (ferromagnetic in r²SCAN, unlike the real metal; the moments lower that metal by about 40 meV per Y atom), hcp Sc (ferromagnetic in r²SCAN, unlike the real metal; the moments lower that metal by about 40 meV per Sc atom) and fcc Al."], "values": {"mixing_energy_meV_per_atom": 6.4, "interaction_parameter_eV_per_shared_site": 0.136, "formation_energy_eV_per_atom": -0.443, "density_g_per_cm3": 3.54, "volume_Å3_per_atom": 18.61, "volume_above_vegards_law_percent": 0.1, "mean_nearest_neighbour_distances_Å": {"Sc–Al": 2.93, "Y–Al": 2.99}}, "structure": {"cell": {"a": 4.206}, "sites": [[{"Sc": 0.25, "Y": 0.75}, "1a", 0, 0, 0], ["Al", "3c", 0, 0.5, 0.5]], "relaxed_in": "r²SCAN", "starting_structure": "one between the relaxed ScAl3 and YAl3, both begun in the structure of ScAl3, which is a calculated one from the Materials Project"}, "ground_state": {"method": "r²SCAN", "program": "dft", "energy_above_hull_meV_per_atom": 28}, "notes_on_the_results": {"notes": ["Among measured and predicted phases the hull is of YAl3 (P6_3/mmc) and ScAl3 (Pm-3m), and lies 22 meV per atom below the end members in this structure, from which the mixing energy is taken.", "The mixing energy takes the end members on the cell's own k-points, and would be 5.8 meV per atom with them on their usual meshes. In our tests on small cells of metals, the k-points left errors of up to 4 meV per atom in the mixing energy.", "The structure is the supercell's average, in ScAl3's symmetry, and the atoms lie up to 0.08 Å from its sites. A learned potential took the relaxation's first steps, and DFT finished it."]}, "run_times": {"this_property": ["r²SCAN single point, 8 runs (4 atoms): from 3 s (500 k-points, spin-polarised, light settings) to 10 s (128 k-points, spin-polarised) on 4 vCPUs, summing to 46 s.", "r²SCAN single point (64 atoms, 5×5×5 k-mesh): 3.0 min on 16 vCPUs (AMD EPYC).", "r²SCAN relaxation, 4 runs (4 atoms, 4 steps): from 4 s (9×9×9 k-mesh) to 11 s (2,916 k-points) on 4 vCPUs, summing to 32 s.", "r²SCAN relaxation (64 atoms, 60 k-points, 4 steps): 2.0 min on 16 vCPUs (AMD EPYC).", "r²SCAN single point with band energies, 2 runs (4 atoms): 4 s (686 k-points, bands at 140 k-points) and 10 s (9×9×9 k-mesh, bands at 118 k-points) on 4 vCPUs.", "The learned potential PET-MAD, first guess at the structure, which DFT may not use (4 atoms): 12 s on 4 vCPUs (AMD EPYC).", "The learned potential PET-MAD, relaxations of the shaken end members, with the choice of their supercell (64 atoms): 27 s on 4 vCPUs (Intel Xeon).", "icet and the learned potential PET-MAD, search for a special quasirandom structure, and its relaxation to start DFT from (64 atoms): 21 s on 4 vCPUs (Intel Xeon).", "Together these used 90 vCPU-minutes.", "Its runs, timed or not, include those on its pure end members."]}}